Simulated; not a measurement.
{"material": "amorphous SiO₂/largely crystalline HfO₂ with an oxide layer of 75% Eu and 25% U", "family": "dipole layers between amorphous silica and largely crystalline hafnia", "design": {"dopant": "Eu", "codopant": "U", "share": 25}, "added_cations_1e14_per_cm2": {"Eu": 5.44, "U": 1.81}, "method": "Learned potentials made this structure. NEP89 quenched the two films, and PET-MAD relaxed them, and then, with every mass set to 25 u, melted the middle of the stack at 5000 K, held it at 3200 K for 4.5 ps, cooled it to 1400 K in 9 ps and then to 100 K, and relaxed it. r²SCAN in VASP at 420 eV (PAW, Γ point, dipole correction) then relaxed it for up to 12 steps, towards 0.12 eV/Å. Atoms tagged 0 stayed where the potentials put them, and those tagged 2 moved as one body. A threshold shift is the vacuum step of a blank, which is the same stack with a layer of HfO₂, less this stack's. The learned potential is poor for open 4f shells, so it melted Y in place of Eu, and only the DFT relaxation tells the two apart. There Eu is trivalent, with its 4f electrons held in the core, so their levels are left out of the gap. Our DFT code has no PAW file of Eu, Gd or Yb with 4f in the core, so VASP calculated these cells. The undoped ones are our DFT code's.", "check_against_measurements": "This method missed its check: for six elements, differences between mean shifts were 0.32 V off, where 0.25 was allowed and predicting no change gives 0.44. That supports a large change's direction, and not its size. The other quantities are unchecked. No measured shift was compared for Eu. No measured shift was compared for U.", "limits": "There is no silicon channel, gate metal or fixed charge, and the layer was put at the interface by hand. The potentials have no explicit long-range electrostatics. PET-MAD's energies favour large dipoles more than r²SCAN's do, so it probably exaggerates differences between layers. The slab's free faces can set its gap. The melt's height is fixed by an assumed volume for each oxide, which the added thickness mostly repeats.", "note": "This is one small glass. Its step scatters from glass to glass by 0.6 to 1.2 V, depending on the layer, so only the mean of many is a prediction. A state's shares are of its weight inside VASP's PAW spheres, and another division would give other shares.", "zero_of_the_shifts": "The blank only adds HfO₂ to HfO₂, which should shift nothing, yet its vacuum step lies 0.26 ± 0.05 V from that of the stack with no layer, for an unknown cause. So the zero of these shifts is unsure by about that much, and those from the blank were mostly more negative than the measured ones.", "threshold_shift_of_all_cells_V": {"mean": -0.337, "standard_error": 0.071, "cells": 123, "mean_from_the_stack_with_no_layer": -0.099}, "r2SCAN": {"vacuum_step_hafnia_less_silica_eV": -1.4, "slab_gap_eV": 1.959, "highest_filled_state_shares": {"O": 0.94, "Si": 0.0, "Hf": 0.06, "U": 0.0, "Eu": 0.0}, "lowest_empty_state_shares": {"O": 0.06, "Si": 0.0, "Hf": 0.01, "U": 0.92, "Eu": 0.01}, "threshold_shift_V": -0.192, "largest_force_left_eV_per_angstrom": 0.645, "dopants": {"Eu": {"effective_coordination_number": 5.1, "oxygen_bond_angstrom": 2.277, "share_of_its_oxygens_on_Si": 0.16, "share_of_its_oxygens_on_Hf": 0.76}, "U": {"effective_coordination_number": 5.87, "oxygen_bond_angstrom": 2.106, "share_of_its_oxygens_on_Si": 0.31, "share_of_its_oxygens_on_Hf": 0.62}}, "Si_O_Si_bridges": 42, "oxygens_on_one_Si": 12, "O_O_bonds": 0}, "structure_from_the_learned_potentials": {"cell_angstrom": [10.5, 10.5, 30.0], "elements": "O O O Si O O Si O O Si Si Si O O Si Si O Si O Si O Si Si Si O O Si O Si O O O Si Si O O Si O O Si O O Si O O O O O O O O O O Si O Si Si O O Si O O O O O O O O Si O O O O O O O Hf Hf Hf Hf Hf Hf O Hf O Hf O O O O Hf O Hf O O O Hf O O Hf O O O O O O Hf Hf O O O O Hf Hf O O O O O O O O O O Hf O O O O O Hf Hf Hf Hf O Hf O Hf O O O O O Hf U O Eu Eu O O O Eu O Eu O U O O Eu O O O O O Eu O O", "tags": "10010000100000111011110111110010001010000100001011110011000110000111010121122221211111121222112222112211111121212121211121222121221122221212122111111111111111111111111", "positions_angstrom": [[2.228, 10.43, 13.801], [1.394, 6.51, 7.742], [8.62, 4.161, 5.485], [0.744, 6.577, 11.304], [8.257, 10.079, 9.024], [5.277, 7.773, 5.956], [3.845, 8.242, 6.524], [9.301, 0.424, 6.923], [5.102, 8.379, 10.445], [4.896, 7.31, 9.235], [1.675, 0.043, 9.11], [8.517, 4.153, 8.613], [9.757, 8.275, 7.656], [2.667, 0.768, 8.073], [8.071, 10.171, 10.601], [8.551, 1.707, 12.687], [5.138, 2.609, 12.744], [6.628, 7.547, 6.81], [4.447, 5.93, 9.901], [2.67, 0.318, 12.227], [4.07, 2.165, 10.244], [9.291, 8.252, 12.474], [4.367, 3.67, 6.527], [5.477, 9.373, 11.682], [8.673, 8.768, 11.085], [8.026, 3.171, 12.105], [7.118, 3.932, 10.977], [0.314, 7.774, 12.326], [2.022, 5.938, 6.36], [6.277, 7.185, 8.377], [6.519, 10.415, 10.982], [3.202, 4.806, 6.393], [3.911, 0.792, 7.063], [8.727, 9.536, 7.574], [6.435, 2.864, 9.945], [3.847, 7.892, 8.128], [2.315, 0.632, 15.304], [3.892, 2.138, 6.105], [4.679, 3.568, 8.117], [0.535, 7.675, 8.463], [0.061, 2.708, 6.654], [9.825, 2.314, 13.449], [7.195, 4.681, 6.155], [7.486, 8.92, 6.743], [1.434, 8.998, 8.706], [0.747, 5.16, 5.643], [7.943, 4.929, 14.346], [3.81, 9.864, 6.282], [0.106, 6.97, 9.857], [8.886, 0.835, 11.376], [4.6, 6.718, 12.484], [2.634, 1.934, 12.318], [7.202, 4.192, 7.693], [10.064, 4.243, 6.304], [6.361, 5.048, 11.833], [3.756, 5.886, 11.393], [5.148, 2.332, 9.045], [7.341, 6.294, 6.094], [0.371, 0.977, 8.909], [3.892, 2.795, 11.759], [1.998, 10.464, 10.751], [2.702, 7.331, 5.77], [9.688, 4.899, 7.756], [8.979, 2.593, 8.729], [5.714, 4.137, 5.677], [0.195, 5.195, 11.938], [3.44, 4.343, 11.709], [8.209, 4.745, 10.06], [9.943, 1.676, 7.778], [0.023, 4.376, 15.096], [5.21, 1.019, 8.059], [4.169, 10.18, 12.176], [9.858, 0.716, 24.515], [1.06, 4.118, 18.764], [9.987, 1.784, 20.08], [1.108, 3.109, 22.499], [2.861, 4.526, 22.981], [1.108, 1.864, 24.087], [8.114, 7.108, 24.09], [6.297, 5.544, 19.424], [6.36, 4.528, 22.98], [8.185, 2.725, 20.265], [2.877, 4.915, 17.046], [8.011, 8.666, 20.42], [8.932, 9.863, 16.399], [9.647, 4.316, 13.364], [4.781, 4.232, 18.854], [8.12, 8.358, 22.508], [6.341, 4.193, 20.916], [1.11, 5.637, 22.7], [9.861, 9.773, 22.993], [1.112, 8.358, 22.507], [1.204, 2.756, 20.302], [9.76, 2.638, 17.055], [9.864, 8.405, 24.47], [2.86, 8.407, 24.463], [8.11, 1.862, 24.085], [2.858, 3.159, 24.456], [6.551, 7.164, 20.5], [2.837, 5.324, 19.021], [9.859, 3.158, 24.461], [4.609, 0.388, 22.696], [3.176, 2.058, 15.295], [4.311, 6.699, 19.369], [9.697, 9.634, 20.92], [2.937, 1.628, 20.396], [4.764, 8.435, 20.333], [10.025, 5.471, 19.173], [4.612, 5.641, 22.692], [6.697, 5.984, 17.485], [6.357, 3.158, 24.451], [2.87, 4.236, 20.76], [2.858, 9.775, 22.989], [6.316, 0.409, 18.146], [2.865, 5.964, 24.509], [1.325, 6.567, 19.438], [8.112, 0.385, 22.701], [9.925, 4.284, 20.869], [6.4, 1.731, 20.226], [9.177, 9.343, 13.628], [2.859, 0.718, 24.512], [4.758, 9.569, 18.687], [1.107, 0.386, 22.702], [4.607, 3.114, 22.497], [6.359, 9.776, 22.989], [6.272, 0.227, 16.143], [6.361, 5.964, 24.508], [8.097, 1.351, 18.469], [8.115, 3.109, 22.499], [8.112, 5.638, 22.697], [7.624, 9.736, 14.779], [4.691, 2.741, 20.298], [4.608, 1.864, 24.081], [4.613, 7.111, 24.087], [9.86, 5.963, 24.513], [9.861, 4.524, 22.985], [5.23, 5.893, 14.765], [1.111, 7.11, 24.091], [0.651, 9.77, 18.405], [6.362, 8.406, 24.461], [2.906, 9.37, 20.534], [4.611, 8.363, 22.505], [6.357, 0.718, 24.509], [3.06, 0.304, 18.578], [10.1, 0.786, 17.638], [9.551, 5.887, 17.278], [8.301, 7.691, 17.173], [1.407, 3.335, 16.378], [6.294, 9.665, 20.936], [4.579, 1.593, 18.391], [1.515, 1.726, 18.288], [8.349, 4.24, 16.418], [0.82, 1.082, 15.808], [0.883, 8.502, 20.231], [7.46, 1.072, 13.737], [6.52, 6.457, 13.48], [7.427, 9.174, 18.555], [7.303, 7.807, 15.247], [5.455, 1.869, 14.71], [8.365, 6.901, 12.728], [2.92, 10.317, 16.598], [6.257, 8.816, 13.026], [6.312, 3.272, 16.082], [2.34, 6.634, 11.196], [4.999, 4.837, 16.581], [9.248, 7.293, 19.574], [8.113, 4.325, 18.99]]}, "structure_after_r2SCAN": {"cell_angstrom": [10.5, 10.5, 30.0], "elements": "O O O Si O O Si O O Si Si Si O O Si Si O Si O Si O Si Si Si O O Si O Si O O O Si Si O O Si O O Si O O Si O O O O O O O O O O Si O Si Si O O Si O O O O O O O O Si O O O O O O O Hf Hf Hf Hf Hf Hf O Hf O Hf O O O O Hf O Hf O O O Hf O O Hf O O O O O O Hf Hf O O O O Hf Hf O O O O O O O O O O Hf O O O O O Hf Hf Hf Hf O Hf O Hf O O O O O Hf U O Eu Eu O O O Eu O Eu O U O O Eu O O O O O Eu O O", "tags": "10010000100000111011110111110010001010000100001011110011000110000111010121122221211111121222112222112211111121212121211121222121221122221212122111111111111111111111111", "positions_angstrom": [[1.959, 10.067, 13.513], [1.394, 6.51, 7.742], [8.62, 4.161, 5.485], [0.626, 6.43, 11.209], [8.257, 10.079, 9.024], [5.277, 7.773, 5.956], [3.845, 8.242, 6.524], [9.301, 0.424, 6.923], [5.026, 8.387, 10.425], [4.896, 7.31, 9.235], [1.675, 0.043, 9.11], [8.517, 4.153, 8.613], [9.757, 8.275, 7.656], [2.667, 0.768, 8.073], [8.08, 10.088, 10.632], [8.431, 1.59, 12.846], [5.04, 2.478, 12.784], [6.628, 7.547, 6.81], [4.414, 5.911, 9.847], [2.576, 0.194, 12.148], [4.058, 2.14, 10.237], [9.129, 7.95, 12.454], [4.367, 3.67, 6.527], [5.442, 9.38, 11.618], [8.491, 8.596, 11.107], [7.94, 2.99, 12.08], [7.101, 3.777, 10.933], [0.18, 7.574, 12.287], [2.022, 5.938, 6.36], [6.277, 7.185, 8.377], [6.51, 10.404, 10.952], [3.202, 4.806, 6.393], [3.911, 0.792, 7.063], [8.727, 9.536, 7.574], [6.474, 2.724, 9.889], [3.847, 7.892, 8.128], [1.754, 0.064, 15.084], [3.892, 2.138, 6.105], [4.679, 3.568, 8.117], [0.535, 7.675, 8.463], [0.061, 2.708, 6.654], [9.536, 2.374, 13.765], [7.195, 4.681, 6.155], [7.486, 8.92, 6.743], [1.434, 8.998, 8.706], [0.747, 5.16, 5.643], [7.544, 4.685, 14.353], [3.81, 9.864, 6.282], [0.015, 6.953, 9.802], [8.899, 0.65, 11.583], [4.486, 6.638, 12.368], [2.595, 1.804, 12.34], [7.202, 4.192, 7.693], [10.064, 4.243, 6.304], [6.213, 4.846, 11.729], [3.636, 5.784, 11.279], [5.148, 2.332, 9.045], [7.341, 6.294, 6.094], [0.371, 0.977, 8.909], [3.841, 2.709, 11.758], [1.983, 10.392, 10.695], [2.702, 7.331, 5.77], [9.688, 4.899, 7.756], [8.979, 2.593, 8.729], [5.714, 4.137, 5.677], [0.044, 5.021, 11.706], [3.371, 4.252, 11.676], [8.171, 4.675, 10.087], [9.943, 1.676, 7.778], [0.069, 4.707, 14.646], [5.21, 1.019, 8.059], [4.144, 10.185, 12.193], [9.148, -0.337, 24.169], [0.385, 3.196, 18.505], [9.342, 0.822, 19.67], [0.399, 2.056, 22.153], [2.152, 3.474, 22.634], [0.399, 0.811, 23.74], [7.405, 6.056, 23.744], [5.574, 4.582, 19.083], [5.651, 3.475, 22.633], [7.499, 1.791, 19.908], [2.077, 4.24, 16.808], [7.302, 7.636, 20.094], [8.493, 9.141, 16.339], [9.386, 4.474, 13.225], [4.039, 3.33, 18.536], [7.41, 7.305, 22.161], [5.643, 3.184, 20.561], [0.401, 4.584, 22.353], [9.152, 8.72, 22.647], [0.402, 7.305, 22.16], [0.548, 1.816, 19.996], [9.167, 1.91, 16.647], [9.155, 7.352, 24.123], [2.15, 7.354, 24.117], [7.4, 0.809, 23.739], [2.149, 2.106, 24.109], [5.826, 6.168, 20.182], [2.118, 4.396, 18.759], [9.15, 2.105, 24.114], [3.9, -0.665, 22.35], [2.446, 1.574, 15.144], [3.611, 5.795, 18.954], [8.957, 8.652, 20.577], [2.24, 0.652, 20.018], [4.063, 7.474, 19.998], [9.347, 4.493, 18.866], [3.902, 4.588, 22.346], [6.054, 5.158, 17.203], [5.648, 2.105, 24.104], [2.184, 3.224, 20.463], [2.148, 8.722, 22.643], [5.703, -0.435, 17.98], [2.155, 4.911, 24.162], [0.596, 5.574, 19.247], [7.402, -0.668, 22.354], [9.178, 3.254, 20.529], [5.746, 0.741, 19.869], [8.923, 8.915, 13.701], [2.15, -0.335, 24.165], [4.068, 8.662, 18.375], [0.398, -0.667, 22.356], [3.898, 2.062, 22.15], [5.65, 8.723, 22.642], [5.818, -0.356, 15.935], [5.652, 4.912, 24.161], [7.438, 0.646, 18.066], [7.406, 2.056, 22.152], [7.403, 4.585, 22.35], [7.264, 9.4, 14.64], [4.005, 1.786, 19.932], [3.899, 0.811, 23.734], [3.903, 6.058, 23.74], [9.151, 4.91, 24.166], [9.152, 3.471, 22.638], [4.841, 5.491, 14.518], [0.402, 6.057, 23.745], [0.375, 8.993, 18.109], [5.653, 7.354, 24.114], [2.271, 8.401, 20.31], [3.901, 7.31, 22.158], [5.648, -0.335, 24.163], [2.405, -0.627, 18.252], [9.602, 0.053, 17.367], [8.945, 4.836, 16.974], [7.716, 6.739, 16.858], [0.571, 2.856, 15.779], [5.606, 8.667, 20.592], [3.952, 0.697, 18.107], [0.886, 0.925, 17.926], [7.461, 3.278, 16.208], [0.181, 0.231, 15.464], [0.225, 7.598, 19.87], [7.334, 0.847, 13.829], [6.244, 6.153, 13.394], [6.804, 8.306, 18.248], [6.748, 7.418, 15.002], [4.665, 1.156, 14.503], [8.348, 6.5, 12.707], [2.477, 9.682, 16.224], [6.132, 8.731, 12.94], [5.392, 2.641, 15.832], [2.223, 6.513, 11.103], [4.16, 4.343, 16.206], [8.547, 6.338, 19.167], [7.377, 3.414, 18.666]]}, "run_times": ["melt and quench of 2 cells with the learned potential PET-MAD, 64 runs (167 atoms): 3,577 to 6,317 s each on 4 vCPUs (AMD EPYC, Intel Xeon).", "r²SCAN relaxation in VASP, 128 runs (167 atoms): 1,064 to 16,756 s each on 16 vCPUs (AMD EPYC, Intel Xeon).", "HSE06 single point in VASP, 4 runs (167 atoms): 1,799 to 2,546 s each on 16 vCPUs (AMD EPYC)."]}